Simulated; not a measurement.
{"formula": "La4FeSb2S10", "space_group": "Pbcm", "property": "a calculation that gave no result", "of": "the gap in a hybrid made for molecules, with unscreened exchange at long range", "method": {"name": "a long-range corrected hybrid, starting from the crystal as relaxed in r²SCAN", "program": "dft", "settings": {"hybrid": "LC-wPBE"}, "in_general": "CAM-B3LYP (Yanai et al., 2004) and LC-ωPBE (Vydrov and Scuseria, 2006) lack a crystal's screening. Spin–orbit coupling and zero-point motion are left out. Allowing for those, in our tests CAM-B3LYP's gaps were 1 to 3 eV too wide in semiconductors and main-group oxides, and LC-ωPBE's 4 to 5, reaching 5 and 7 with partly filled d shells. CAM-B3LYP was within about 1 eV in alkali halides and alkaline-earth fluorides. The DFT code gives the levels and the moments. Our own scripts find the band edges, taking levels between the k-mesh's points from a like hybrid of shorter range."}, "notes": ["Its times may leave out other runs that it had begun."], "structure": {"cell": {"a": 15.109, "b": 7.679, "c": 13.352}, "sites": [["La", "4c", 0.1245, 0.25, 0], ["La", "4c", 0.6256, 0.25, 0], ["La", "4d", 0.1907, 0.618, 0.25], ["La", "4d", 0.4376, 0.3773, 0.25], ["Fe", "4c", 0.3767, 0.25, 0], ["Sb", "4d", 0.0366, 0.9566, 0.25], ["Sb", "4d", 0.2841, 0.0455, 0.25], ["S", "4d", 0.1265, 0.2354, 0.25], ["S", "4d", 0.3739, 0.7598, 0.25], ["S", "8e", 0.0441, 0.5744, 0.1049], ["S", "8e", 0.2088, 0.588, 0.605], ["S", "8e", 0.2914, 0.0768, 0.6012], ["S", "8e", 0.4639, 0.0884, 0.1045]], "relaxed_in": "r²SCAN", "starting_structure": "a measured one from the Crystallography Open Database"}, "notes_on_the_results": {"notes": ["For this cell, the hybrid's levels need more than 48 GiB of memory, and no run with more gave a result here."]}, "run_times": {"this_calculation": ["The DFT code, check of an input that wasn't run, unfinished, 2 runs: 2.0 to 2.8 min each on 32 vCPUs (Intel Xeon).", "PBEsol+U single point, 2 runs (136 atoms, 2 k-points, spin-polarised): 2.2 to 5.4 min each on 16 vCPUs (Intel Xeon).", "PBEsol+U search for the lowest filling of the orbitals (136 atoms, 2 k-points, spin-polarised, light settings): 8.5 min on 32 vCPUs (AMD EPYC).", "Together these used 9.1 vCPU-hours."]}}